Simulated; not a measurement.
{"material": "amorphous SiO₂/largely crystalline HfO₂ with an oxide layer of Al, at 10.9×10¹⁴ cations/cm²", "family": "thinner and thicker dipole layers between amorphous silica and largely crystalline hafnia", "design": {"dopant": "Al", "codopant": null, "share": 50, "cations": 12}, "added_cations_1e14_per_cm2": {"Al": 10.88}, "method": "Learned potentials made this structure. NEP89 quenched the two films, and PET-MAD relaxed them, and then, with every mass set to 25 u, melted the middle of the stack at 5000 K, held it at 3200 K for 4.5 ps, cooled it to 1400 K in 9 ps and then to 100 K, and relaxed it. r²SCAN at 500 eV (PAW, Γ point, dipole correction) then relaxed it for up to 12 steps, towards 0.12 eV/Å. Atoms tagged 0 stayed where the potentials put them, and those tagged 2 moved as one body. The undoped stacks' and crystalline oxides' values were calculated beforehand in the DFT code, with the same PAW files. A threshold shift is the vacuum step of a blank, which is the same stack with a layer of HfO₂, less this stack's. The blank's layer has as many cations as this one. What HSE06 adds to the blank is taken from a blank with eight. No cell was tested for whether bonds still join the silica to the hafnia.", "check_against_measurements": "At this dose the method failed its check. With La, Al and Y, mean shifts from the blank were 0.37 V off, where predicting no shift gives 0.29, though the three came out in the measured order. From the stack with no layer, which wasn't the check's zero, they were 0.20 V off. The measured values were interpolated or scaled from other doses, and the other elements and quantities are unchecked at this one. Measured with Al alone, in other stacks: +40 mV for each 10¹⁴/cm² (Suarez-Segovia et al., IEEE Electron Device Letters), and +0.12 V for 0.56 nm of its oxide (Zheng et al., IEEE Transactions on Electron Devices, 2022).", "limits": "There is no silicon channel, gate metal or fixed charge, and the layer was put at the interface by hand. The potentials have no explicit long-range electrostatics. PET-MAD's energies favour large dipoles more than r²SCAN's do, so it probably exaggerates differences between layers. The slab's free faces can set its gap. The melt's height is fixed by an assumed volume for each oxide, which the added thickness mostly repeats.", "note": "This is one small glass. Its step scatters from glass to glass by 0.6 to 1.2 V, depending on the layer, so only the mean of many is a prediction. A state's shares are as the DFT code divides it among the atoms, and another division would give other shares.", "zero_of_the_shifts": "The blank only adds HfO₂ to HfO₂, which should shift nothing, yet its vacuum step lies 0.41 ± 0.05 V from that of the stack with no layer, for an unknown cause. So the zero of these shifts is unsure by about that much, and those from the blank were mostly more negative than the measured ones.", "threshold_shift_of_all_cells_V": {"mean": 0.295, "standard_error": 0.088, "cells": 125, "mean_from_the_stack_with_no_layer": 0.718}, "r2SCAN": {"vacuum_step_hafnia_less_silica_eV": -1.654, "slab_gap_eV": 3.308, "highest_filled_state_shares": {"O": 0.95, "Si": 0.0, "Hf": 0.05, "Al": 0.0}, "lowest_empty_state_shares": {"O": 0.44, "Si": 0.0, "Hf": 0.56, "Al": 0.0}, "threshold_shift_V": -0.229, "largest_force_left_eV_per_angstrom": 0.096, "dopants": {"Al": {"effective_coordination_number": 4.14, "oxygen_bond_angstrom": 1.795, "share_of_its_oxygens_on_Si": 0.41, "share_of_its_oxygens_on_Hf": 0.5}}, "Si_O_Si_bridges": 41, "oxygens_on_one_Si": 14, "O_O_bonds": 0}, "structure_from_the_learned_potentials": {"cell_angstrom": [10.5, 10.5, 29.0], "elements": "O O O Si O O O Si Si Si O O O O Si O O O O O O O O O O Si Si O O O Si Si O Si O O Si O O O Si Si Si O Si O O Si O O O O O O O O Si O Si O O Si Si O Si O Si Si O Si O O O Hf O O Hf O O Hf O O O Hf O O Hf Hf Hf O O Hf Hf O O O Hf Hf O O O O O O O Hf O Hf Hf Hf O O O O O O O Hf O O Hf O O Hf O Hf O O O Hf Hf O Hf O O O O O O O O Hf Hf O O Al O Al Al O Al O Al O Al Al O O O Al O O O O Al Al O O O O Al Al O O", "tags": "100111011010110110000010100110101110001000001010011100100010110000110111221221111112122221112211212222122111121212221111221121111111212112222121111111111111111111111111111111", "positions_angstrom": [[5.683, 3.518, 12.675], [8.244, 7.063, 5.021], [1.873, 1.411, 6.841], [2.092, 4.535, 10.56], [1.752, 10.08, 14.23], [2.242, 6.052, 9.976], [1.326, 9.439, 7.11], [7.58, 6.445, 10.851], [10.231, 2.844, 9.413], [7.905, 9.722, 8.317], [8.961, 6.609, 15.858], [9.821, 8.393, 6.3], [4.501, 9.265, 10.718], [1.532, 4.613, 12.042], [4.308, 3.884, 6.23], [2.319, 9.666, 9.511], [5.915, 3.259, 9.933], [9.495, 9.501, 8.646], [7.973, 9.884, 5.106], [5.726, 4.216, 5.506], [7.394, 2.097, 5.374], [3.8, 10.243, 7.335], [7.593, 2.145, 11.627], [7.485, 3.846, 7.423], [7.716, 6.096, 9.253], [7.238, 3.66, 5.81], [0.405, 1.994, 6.59], [1.16, 3.519, 9.69], [8.676, 7.37, 11.638], [1.698, 5.361, 7.577], [6.406, 9.437, 13.905], [2.68, 9.256, 7.958], [3.571, 3.915, 10.413], [2.967, 9.712, 11.008], [9.906, 1.676, 10.485], [7.784, 0.582, 7.436], [1.443, 4.853, 6.046], [3.001, 4.612, 5.536], [5.082, 5.718, 14.077], [8.394, 4.509, 5.032], [8.338, 4.94, 8.281], [3.43, 1.327, 7.23], [1.965, 6.646, 8.516], [0.536, 7.417, 8.573], [6.072, 9.0, 10.871], [4.382, 4.26, 7.834], [9.159, 4.052, 9.37], [0.031, 8.687, 7.702], [7.431, 8.528, 7.278], [6.242, 7.385, 10.924], [2.144, 8.664, 12.009], [5.156, 8.538, 14.254], [0.649, 3.451, 5.953], [0.347, 5.81, 5.243], [6.987, 9.66, 9.665], [4.195, 2.248, 6.143], [9.213, 5.822, 5.558], [9.158, 5.789, 7.185], [6.654, 3.47, 11.376], [9.852, 1.128, 5.71], [7.426, 4.931, 11.513], [5.712, 4.262, 14.129], [8.248, 0.815, 5.882], [3.086, 7.684, 7.897], [8.273, 8.459, 5.863], [10.147, 2.132, 7.985], [1.659, 8.578, 13.561], [4.441, 3.324, 9.2], [3.798, 1.894, 8.702], [9.076, 1.469, 11.858], [2.549, 7.543, 14.437], [7.792, 8.538, 14.203], [9.233, 1.016, 21.703], [5.31, 9.852, 22.404], [9.731, 7.862, 18.256], [4.036, 2.71, 23.601], [5.509, 6.173, 22.091], [9.137, 9.987, 19.598], [9.547, 7.908, 21.185], [2.215, 4.77, 19.58], [9.412, 1.058, 17.355], [0.992, 4.123, 18.076], [6.891, 9.25, 20.655], [2.929, 7.735, 23.347], [3.896, 0.809, 14.643], [1.141, 4.386, 21.908], [5.403, 2.64, 22.061], [7.863, 0.973, 23.239], [0.472, 6.382, 21.891], [6.57, 0.271, 14.89], [1.216, 9.544, 19.988], [7.437, 0.685, 19.779], [2.689, 4.389, 23.21], [3.49, 9.69, 23.796], [8.905, 3.89, 21.385], [7.405, 6.688, 21.136], [0.071, 2.584, 22.168], [2.278, 0.956, 19.785], [6.108, 8.121, 22.893], [6.958, 5.96, 23.588], [3.895, 4.293, 21.565], [6.424, 4.358, 21.684], [3.781, 4.777, 18.207], [8.823, 9.494, 23.201], [1.235, 8.33, 22.438], [10.124, 5.806, 17.882], [8.273, 5.931, 18.898], [2.728, 0.126, 16.251], [7.386, 4.388, 19.811], [8.084, 7.594, 22.762], [1.416, 0.879, 17.915], [9.232, 2.643, 23.72], [2.105, 6.903, 18.431], [1.558, 2.719, 23.773], [1.66, 6.144, 23.652], [1.213, 0.727, 22.232], [3.709, 10.093, 19.424], [8.11, 7.901, 19.604], [6.779, 7.643, 17.327], [2.313, 6.383, 20.866], [10.32, 9.823, 21.639], [3.963, 7.763, 21.689], [9.093, 4.047, 17.253], [4.759, 3.017, 18.231], [6.247, 0.03, 23.978], [5.327, 6.25, 17.917], [4.044, 1.58, 17.045], [0.576, 2.179, 20.155], [4.129, 9.464, 16.745], [2.802, 8.092, 19.88], [10.165, 2.593, 18.345], [6.418, 10.42, 18.344], [7.995, 4.286, 23.086], [6.392, 4.362, 17.666], [6.526, 0.912, 21.674], [0.2, 5.628, 19.864], [8.358, 2.527, 19.291], [6.757, 2.725, 23.569], [9.388, 6.019, 23.098], [3.913, 0.914, 21.725], [4.114, 6.001, 23.61], [10.314, 9.739, 17.808], [2.788, 1.109, 23.372], [3.119, 2.726, 19.49], [8.717, 9.579, 16.396], [4.962, 9.484, 18.27], [1.777, 2.407, 13.891], [4.282, 7.116, 14.688], [8.845, 3.551, 14.152], [5.886, 2.59, 19.872], [7.977, 8.008, 16.05], [0.928, 6.257, 16.189], [9.02, 8.671, 12.795], [9.196, 10.441, 12.406], [2.639, 1.015, 13.425], [5.249, 1.539, 15.578], [4.616, 7.873, 18.947], [3.969, 6.792, 16.403], [5.065, 3.262, 15.196], [0.804, 3.596, 13.199], [6.663, 1.949, 16.772], [5.661, 5.66, 19.816], [9.715, 2.672, 12.84], [10.207, 4.728, 14.138], [8.022, 0.8, 16.129], [10.341, 6.378, 14.826], [1.458, 8.991, 16.769], [8.592, 2.288, 15.286], [6.537, 9.691, 12.293], [7.322, 4.348, 14.705], [7.534, 3.515, 16.462], [2.251, 7.307, 16.67], [0.075, 7.932, 13.677], [2.913, 0.622, 11.766]]}, "structure_after_r2SCAN": {"cell_angstrom": [10.5, 10.5, 29.0], "elements": "O O O Si O O O Si Si Si O O O O Si O O O O O O O O O O Si Si O O O Si Si O Si O O Si O O O Si Si Si O Si O O Si O O O O O O O O Si O Si O O Si Si O Si O Si Si O Si O O O Hf O O Hf O O Hf O O O Hf O O Hf Hf Hf O O Hf Hf O O O Hf Hf O O O O O O O Hf O Hf Hf Hf O O O O O O O Hf O O Hf O O Hf O Hf O O O Hf Hf O Hf O O O O O O O O Hf Hf O O Al O Al Al O Al O Al O Al Al O O O Al O O O O Al Al O O O O Al Al O O", "tags": "100111011010110110000010100110101110001000001010011100100010110000110111221221111112122221112211212222122111121212221111221121111111212112222121111111111111111111111111111111", "positions_angstrom": [[5.611, 3.428, 12.557], [8.244, 7.063, 5.021], [1.873, 1.411, 6.841], [2.124, 4.54, 10.557], [1.702, 10.117, 14.06], [2.253, 6.053, 9.97], [1.326, 9.439, 7.11], [7.519, 6.432, 10.813], [10.243, 2.854, 9.401], [7.905, 9.722, 8.317], [8.913, 6.607, 15.631], [9.821, 8.393, 6.3], [4.467, 9.287, 10.621], [1.607, 4.631, 12.052], [4.308, 3.884, 6.23], [2.263, 9.706, 9.465], [5.937, 3.216, 9.852], [9.495, 9.501, 8.646], [7.973, 9.884, 5.106], [5.726, 4.216, 5.506], [7.394, 2.097, 5.374], [3.8, 10.243, 7.335], [7.607, 2.152, 11.591], [7.485, 3.846, 7.423], [7.654, 6.076, 9.222], [7.238, 3.66, 5.81], [0.405, 1.994, 6.59], [1.172, 3.514, 9.72], [8.637, 7.344, 11.57], [1.698, 5.361, 7.577], [6.368, 9.43, 13.762], [2.68, 9.256, 7.958], [3.605, 3.928, 10.399], [2.946, 9.752, 10.928], [9.899, 1.639, 10.411], [7.784, 0.582, 7.436], [1.443, 4.853, 6.046], [3.001, 4.612, 5.536], [5.004, 5.688, 13.829], [8.394, 4.509, 5.032], [8.338, 4.94, 8.281], [3.43, 1.327, 7.23], [1.965, 6.646, 8.516], [0.536, 7.417, 8.573], [6.029, 8.999, 10.797], [4.382, 4.26, 7.834], [9.179, 4.073, 9.373], [0.031, 8.687, 7.702], [7.431, 8.528, 7.278], [6.186, 7.383, 10.886], [2.127, 8.683, 11.889], [5.12, 8.51, 14.032], [0.649, 3.451, 5.953], [0.347, 5.81, 5.243], [6.967, 9.661, 9.631], [4.195, 2.248, 6.143], [9.213, 5.822, 5.558], [9.158, 5.789, 7.185], [6.633, 3.438, 11.303], [9.852, 1.128, 5.71], [7.368, 4.915, 11.48], [5.646, 4.245, 13.968], [8.248, 0.815, 5.882], [3.086, 7.684, 7.897], [8.273, 8.459, 5.863], [10.147, 2.132, 7.985], [1.61, 8.613, 13.419], [4.446, 3.317, 9.18], [3.798, 1.894, 8.702], [9.084, 1.453, 11.784], [2.513, 7.582, 14.288], [7.748, 8.531, 14.054], [9.208, 1.008, 21.393], [5.284, 9.845, 22.094], [9.705, 7.865, 17.97], [4.01, 2.702, 23.292], [5.483, 6.166, 21.781], [9.088, 9.992, 19.304], [9.516, 7.912, 20.879], [2.225, 4.74, 19.307], [9.447, 1.079, 17.047], [1.018, 4.12, 17.796], [6.827, 9.248, 20.336], [2.904, 7.728, 23.038], [3.907, 0.796, 14.424], [1.116, 4.378, 21.599], [5.377, 2.632, 21.751], [7.837, 0.966, 22.93], [0.446, 6.375, 21.581], [6.527, 0.252, 14.747], [1.165, 9.548, 19.664], [7.396, 0.702, 19.473], [2.663, 4.381, 22.901], [3.464, 9.683, 23.487], [8.89, 3.881, 21.084], [7.386, 6.684, 20.83], [0.045, 2.577, 21.858], [2.277, 0.956, 19.53], [6.083, 8.114, 22.583], [6.932, 5.953, 23.279], [3.87, 4.286, 21.256], [6.398, 4.351, 21.374], [3.791, 4.768, 17.944], [8.798, 9.487, 22.892], [1.209, 8.323, 22.129], [10.137, 5.814, 17.628], [8.291, 5.914, 18.627], [2.706, 0.113, 16.036], [7.385, 4.389, 19.526], [8.058, 7.587, 22.453], [1.422, 0.883, 17.652], [9.206, 2.636, 23.411], [2.067, 6.885, 18.141], [1.532, 2.711, 23.464], [1.634, 6.137, 23.342], [1.188, 0.72, 21.923], [3.681, 10.073, 19.142], [8.048, 7.895, 19.28], [6.801, 7.667, 17.192], [2.301, 6.37, 20.579], [10.295, 9.816, 21.33], [3.937, 7.756, 21.38], [9.107, 4.045, 16.954], [4.77, 3.006, 17.93], [6.221, 0.023, 23.669], [5.294, 6.234, 17.669], [4.034, 1.53, 16.826], [0.573, 2.182, 19.862], [4.092, 9.418, 16.492], [2.756, 8.08, 19.58], [10.18, 2.612, 18.048], [6.399, 10.399, 18.038], [7.97, 4.279, 22.777], [6.409, 4.381, 17.423], [6.501, 0.904, 21.365], [0.191, 5.614, 19.587], [8.358, 2.53, 18.984], [6.731, 2.718, 23.26], [9.362, 6.012, 22.789], [3.887, 0.906, 21.416], [4.088, 5.994, 23.3], [10.316, 9.753, 17.578], [2.763, 1.102, 23.062], [3.131, 2.705, 19.201], [8.685, 9.592, 16.195], [4.943, 9.455, 18.006], [1.749, 2.41, 13.859], [4.244, 7.099, 14.454], [8.782, 3.569, 13.936], [5.883, 2.565, 19.572], [7.978, 8.016, 15.892], [0.904, 6.249, 15.922], [8.987, 8.671, 12.683], [9.185, 10.426, 12.324], [2.608, 1.06, 13.29], [5.227, 1.524, 15.384], [4.567, 7.849, 18.672], [3.953, 6.757, 16.155], [5.011, 3.274, 15.074], [0.799, 3.602, 13.142], [6.63, 1.972, 16.586], [5.648, 5.67, 19.544], [9.756, 2.661, 12.719], [10.131, 4.74, 13.948], [7.989, 0.799, 15.928], [10.282, 6.383, 14.607], [1.432, 8.976, 16.532], [8.485, 2.28, 15.026], [6.512, 9.744, 12.173], [7.258, 4.366, 14.501], [7.523, 3.515, 16.236], [2.233, 7.306, 16.381], [0.041, 7.961, 13.527], [2.867, 0.681, 11.635]]}, "run_times": ["melt and quench of 2 cells with the learned potential PET-MAD, 64 runs (174 atoms): 3,056 to 6,190 s each on 4 vCPUs (AMD EPYC).", "r²SCAN relaxation, 128 runs (174 atoms): 103 to 1,002 s each on 16 vCPUs (AMD EPYC, Intel Xeon).", "HSE06 single point, 4 runs (174 atoms): 357 to 930 s each on 16 vCPUs (AMD EPYC, Intel Xeon)."]}